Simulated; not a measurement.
{"formula": "In4Sn3", "space_group": "R-3m", "property": "band gap", "method": {"name": "HSE06, without phonons or spin–orbit coupling", "program": "dft", "known_error": "In our tests HSE06 closed several narrow gaps, of up to 0.3 eV, and an optical one of 0.75 eV. A zero can also be false where the real crystal has a lower symmetry."}, "notes": ["The remaining notes are on the crystal's structure and ground state.", "r²SCAN puts grey tin, the reference for Sn, about 0.1 eV per atom too far below white tin, the metal (against the real difference in Mehl et al., arXiv:2010.07168). So a metal's formation energy can be about 0.1 eV too high for each Sn atom, as our fit to measured intermetallics also finds, with a wide scatter. That changes its energy above the hull only where elemental Sn is a competing phase."], "structure": {"cell": {"a": 4.4, "c": 35.851}, "sites": [["In", "6c", 0, 0, 0.2888], ["In", "6c", 0, 0, 0.4283], ["Sn", "3a", 0, 0, 0], ["Sn", "6c", 0, 0, 0.1452]], "relaxed_in": "r²SCAN", "starting_structure": "a calculated one from the Alexandria database"}, "values": {"band_gap_eV": 0.0, "band_gap_with_spin_orbit_eV": null}, "ground_state": {"method": "r²SCAN", "program": "dft", "energy_above_hull_meV_per_atom": 85, "band_gap_eV": 0.0, "band_gap_with_spin_orbit_eV": 0.0, "magnetic_order": "none"}, "notes_on_the_results": {"notes": ["HSE06 with spin–orbit coupling wasn't run, since so plain a metal would have no gap with it either."]}, "run_times": {"this_property": ["HSE06 single point with band energies (7 atoms, 100 k-points, bands at 6 k-points): 16 s on 16 vCPUs (AMD EPYC)."]}}